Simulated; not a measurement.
{"formula": "Cu2ZnSnS4", "space_group": "I-4", "property": "orbital make-up of the electronic states", "method": {"name": "r²SCAN, with Löwdin's projections of the states", "program": "our DFT code", "known_error": "In our tests on 61 crystals, our DFT code and VASP agreed within 0.05 eV on a centre and 1 point on a share nine times in ten, but another choice of orbitals often changes a share by 10 to 60% of itself, and typically moves a centre by 0.1 eV, or by 0.3 for an early metal's d and 0.7 for a metal's p."}, "notes": ["Our DFT code projects the states on free atoms' orbitals, made orthogonal by Löwdin's method, and our own script averages over energy, so counts and shares are approximate.", "A shell's centre is the mean energy of the middle 80% of its filled states, over all its element's atoms, and its marks are the means around their 10% and 90% points. Its count includes its share of the bonds, so a formally empty shell has one too.", "In our tests against measurement (in arXiv:1505.05245 and arXiv:2007.11150), r²SCAN put the d states of Zn and Cd 1.6 to 3.2 eV too high.", "Energies are from the valence-band top, and states are counted down to −12 eV, or −17 for Zn 3d, Sn 5s, Sn 5p and S 3p. A shell may have gaps between its marks, so its centre is a mean and needn't be a level. Weight in a distant band can pull a mark far out, and the centre too.", "The shares of the highest filled and the lowest empty state are means over any states that are degenerate with them. Those within 0.3 eV can differ, since a flatter band nearby can outweigh that state.", "The rest of the states lies in shells that aren't named, such as most elements' outer s, or in no orbital, as between the atoms. At the lowest empty state it is so large that the named shells are a poor description. Most metals' empty p shells aren't projected on, so their neighbours' counts and shares take in part of that weight.", "These states are calculated without spin–orbit coupling, which would split Sn 5p.", "The remaining notes are on the crystal's structure and ground state.", "r²SCAN puts Cu's and Ag's filled d levels too high, so such a compound's gap is typically 0.6 to 1.1 eV too narrow, and can close."], "structure": {"cell": {"a": 5.414, "c": 10.821}, "sites": [["Cu", "2a", 0, 0, 0], ["Cu", "2c", 0, 0.5, 0.25], ["Zn", "2b", 0, 0, 0.5], ["Sn", "2d", 0, 0.5, 0.75], ["S", "8g", 0.2423, 0.2642, 0.3791]], "relaxed_in": "r²SCAN", "starting_structure": "a measured one from the Crystallography Open Database"}, "values": {"filled_shells": {"Cu 3d": {"electrons_per_atom": 9.8, "centre_eV": -1.85, "lower_mark_eV": -3.9, "upper_mark_eV": -0.7}, "Zn 3d": {"electrons_per_atom": 10.0, "centre_eV": -7.37, "lower_mark_eV": -7.6, "upper_mark_eV": -6.5}, "Sn 5s": {"electrons_per_atom": 1.2, "centre_eV": -9.2, "lower_mark_eV": -14.7, "upper_mark_eV": -4.4}, "Sn 5p": {"electrons_per_atom": 2.0, "centre_eV": null, "lower_mark_eV": null, "upper_mark_eV": -2.2}, "S 3p": {"electrons_per_atom": 4.9, "centre_eV": -4.17, "lower_mark_eV": -6.7, "upper_mark_eV": -1.2}}, "shares_within_0.3_eV_of_the_valence_band_top_percent": {"Cu 3d": 50, "S 3p": 45, "Zn 3d": 1, "Sn 5p": 1, "the rest": 3}, "shares_within_0.3_eV_of_the_conduction_band_bottom_percent": {"S 3p": 34, "Sn 5s": 21, "Cu 3d": 8, "the rest": 37}, "shares_of_the_highest_filled_state_percent": {"S 3p": 49, "Cu 3d": 48, "Zn 3d": 1, "the rest": 2}, "shares_of_the_lowest_empty_state_percent": {"S 3p": 24, "Sn 5s": 22, "Cu 3d": 4, "the rest": 49}}, "ground_state": {"method": "r²SCAN", "program": "our DFT code", "energy_above_hull_meV_per_atom": 2, "magnetic_order": "none"}, "notes_on_the_results": {"notes": ["Part of Sn 5p lies far down, among the s bands, which pull its lower mark down to −14.0 eV, and can pull its centre too, which comes out at −6.77 eV, so neither is given as a value."]}, "run_times": {"this_property": ["Our DFT code, r²SCAN single point with density of states (8 atoms, 6×6×6 k-mesh, 12×12×12 k-mesh for the density of states): 17 s on 16 vCPUs (AMD EPYC)."]}}